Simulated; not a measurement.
{"formula": "PuRuSb", "space_group": "P-62m", "property": "Bader charges", "method": {"name": "r²SCAN, with Bader's analysis of the density", "program": "our DFT code", "known_error": "In our tests on over 100 crystals, our DFT code's and VASP's mean charges of an element differed by 0.01 e in the median, and by about 0.3 e at most, in perchlorates, where our DFT code's match a calculation with all the electrons."}, "notes": ["Sites are numbered by element in the order of the structure's list, and are given only where an element's atoms differ by 0.05 e or more.", "A Bader charge is not an oxidation state: in a salt it's usually smaller, and in an alloy it also counts how the atoms share the space.", "Our own script averages the atoms' charges, and gives any maximum of the density on a bond between two like atoms of a non-metal or metalloid to those atoms.", "Electrons between the atoms, as in an electride, count as an atom's unless the density has a maximum there.", "The values leave out spin–orbit coupling.", "The remaining notes are on the crystal's structure and ground state.", "A partly filled 5f shell has several states in r²SCAN, and a calculation can end in one that is up to 0.1 eV per atom above the lowest, with another gap and another ranking of the magnetic orders. In our tests, r²SCAN's volumes for metals with moments on plutonium ran from 6% too small to 10% too large.", "The ground state's moments on plutonium are the spins alone, without the orbital moments that spin–orbit coupling brings. The real moments on plutonium, and their order, may be quite different, and in many such metals they vanish.", "DFT can miss strong correlation in the 5f bands of plutonium, so the real states at the Fermi level may be quite different.", "The magnetic orders were compared without spin–orbit coupling, which is strong on Ru, and can change which is lowest.", "r²SCAN can give a metal moments that are too large, or that the real one lacks, and can choose the wrong order."], "caution": "The crystal's structure or ground state is in some doubt; see the notes after the results.", "values": {"mean_charges_e": {"Pu": 1.25, "Ru": -0.89, "Sb": -0.36}, "charges_of_unlike_sites_e": {"Ru1": -0.68, "Ru2": -1.0}, "mean_basin_volumes_Å3": {"Pu": 20.3, "Ru": 20.3, "Sb": 22.9}}, "structure": {"cell": {"a": 7.454, "c": 3.963}, "sites": [["Pu", "3f", 0.4071, 0, 0], ["Ru", "1a", 0, 0, 0], ["Ru", "2d", "1/3", "2/3", 0.5], ["Sb", "3g", 0.7411, 0, 0.5]], "relaxed_in": "r²SCAN", "starting_structure": "a guess, made by putting other elements into another crystal's structure, and relaxing or resizing it with learned potentials"}, "ground_state": {"method": "r²SCAN", "program": "our DFT code", "energy_above_hull_meV_per_atom": 86, "magnetic_order": "ferrimagnetic"}, "notes_on_the_results": {"notes": ["The remaining notes are on the crystal's structure and ground state.", "A distortion to a lower symmetry strains the crystal by up to 0.5% and shifts atoms by up to 0.02 Å, which is averaged out in the structure that is given.", "Spin–orbit coupling takes the ground state's density of states at the Fermi level from 0.83 to 1.06 per eV per atom. So large a change may come from a sharp peak, and is then unreliable."]}, "run_times": {"this_property": ["Our DFT code, r²SCAN single point with Bader charges (18 atoms, 384 k-points, spin-polarised): 15 min on 16 vCPUs (Intel Xeon)."]}}